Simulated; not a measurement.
{"guest": "Cl", "face": "Pt(111)", "about": "Cl on the face and between the atoms under it. That bears on whether it gathers at the face of a growing film of Pt, or is buried in it.", "coverage": "1 Cl atom in the cell, or 2.1 on each nm²", "method": "Plane-wave PAW DFT in VASP 6.6.1, with its usual datasets at 450 eV. rev-vdW-DF2 made the structures, from the proposals of the learned potential PET-MAD. RPBE, BEEF-vdW and r²SCAN+rVV10 are single points on those, with all lengths scaled to each one's own lattice. The face is an ideal one, in a small cell with no other defect, and energies are electronic unless they say otherwise. The slab is Pt42, 11.4 Å thick with its lowest 14 atoms held, in a cell of 0.47 nm² by 24.9 Å. Its k-mesh is 3×3 for structures and 5×5 for energies, which are extrapolated from a Gaussian smearing of 0.2 eV, and have a dipole correction. The slab's runs have no spin, and each state was tested for a magnet from one start in rev-vdW-DF2. Against rev-vdW-DF2's, lengths are +1.0% in RPBE, +1.1% in BEEF-vdW, -0.4% in r²SCAN+rVV10. A depth is measured from the surface that a ball of radius 4 Å traces as it rolls over the film's nuclei. An atom is on the face where that is negative, shallow down to 2.15 Å, and deep from there to 4.3 Å.", "search": "PET-MAD relaxed 64 starts of the atom, on the face and under it, and found 7 minima that leave the other atoms on their sites. DFT relaxed the lowest few of each zone, and also started in up to three shallow holes where PET-MAD has no minimum. A zone's state is the lowest that ended there. Any structure in which whole planes of the film had slid was set aside, even if lower, since these values are for the unfaulted film. PET-MAD then tried 0 bands between near minima, and 48 pushes of the atom. A top is the highest saddle that DFT converged on the lowest route that was found between two states, and was followed down on both sides. A route may begin at any site on the face whose depth is less than −0.8 Å, since moves along the face are taken to be easier. A lower state or route may exist, and a hop this near the face needn't have the bulk's barrier. Last, as a test, each buried state with a film atom over 0.6 Å off its clean site was shaken at random, by about 0.08 Å an atom, and relaxed again. One such shake can miss an unstable state.", "known_errors": ["Our check against measurements, mostly quoted ones, had only lone atoms in pure metals, with no halogen and only two on a lattice site. It added the interstitials' zero-point energies. For the deepest H's energy against the enthalpy of solution in the bulk, in 14 cases (H), rev-vdW-DF2 was off by a mean 0.11 eV (24% of their mean size), and by 21% in the changes between them, which met our mark. The first figure is 42% in RPBE, 52% in BEEF-vdW and 23% in r²SCAN+rVV10. For the face's state against the deepest, beside the enthalpy of segregation, in 15 cases (C, S, Si and H), rev-vdW-DF2 was off by a mean 0.29 eV (23% of their mean size), and by 56% in the changes between them, which missed our mark. The first figure is 25% in RPBE, 25% in BEEF-vdW and 30% in r²SCAN+rVV10. Those on a lattice site were off by 0.70 eV (50%) and 0.75 eV (79%), against measurements that we had marked beforehand as weak.", "For the barriers against measured ones, most of which are of diffusion in the bulk and were set beside the inner hop's, in 15 cases (C, H, N and O), rev-vdW-DF2 was off by a mean 0.24 eV (18% of their mean size), and by 34% in the changes between them, which missed our mark. The first figure is 17% in RPBE, 19% in BEEF-vdW and 19% in r²SCAN+rVV10.", "In random samples, the differences between a case's states and tops moved by a mean 0.01 eV (1% of their mean size) and at most 0.10 eV, in 174 cases, with two more k-points each way in rev-vdW-DF2. Lone atoms' formation energies then moved by a mean 0.01 eV (1% of their mean size) and at most 0.14 eV, in 171 cases. The Bader charges' grid wasn't tested.", "Our DFT code, a second code with its own datasets, differed on the energies between states and tops by a mean 0.02 eV (1% of their mean size) and at most 0.14 eV, in 122 cases, and in r²SCAN+rVV10 by a mean 0.02 eV (1% of their mean size) and at most 0.15 eV, in 122 cases. It didn't repeat the formation energies.", "On lattice sites, a larger slab moved those differences in rev-vdW-DF2 by a mean 0.11 eV (13% of their mean size) and at most 0.53 eV, in 18 cases, and the formation energies by a mean 0.09 eV (5% of their mean size) and at most 0.59 eV, in 20 cases.", "Between the atoms, a larger slab moved those differences in rev-vdW-DF2 by a mean 0.08 eV (4% of their mean size) and at most 0.37 eV, in 9 cases, and the formation energies by a mean 0.05 eV (4% of their mean size) and at most 0.20 eV, in 9 cases.", "With three times the starts, on the same potential, 1 of 119 states and 1 of 15 tops were new or over 0.05 eV lower."], "states": {"on the face": {"formation_energy_eV": {"from": "HCl less ½ H2, in the gas", "rev-vdW-DF2": -0.6, "RPBE": -0.05, "BEEF-vdW": -0.35, "r²SCAN+rVV10": -0.66, "range": "0.61 eV, 147% of their mean size", "signs": "agree"}, "in_rev-vdW-DF2": {"depth_Å": -2.17, "height_over_the_clean_face's_outermost_atoms_Å": 1.84, "nearest_neighbours_Å": {"Pt": [2.5, 2.5, 2.5]}, "bader_charge_e": -0.27, "largest_move_of_a_film_atom_Å": 0.09, "strain_energy_of_the_film_without_its_guests_on_the_structures_mesh_eV": 0.15, "wavenumbers_cm-1": "109 113 205", "it_and_its_neighbours_Å": "Cl 0.00 0.00 1.84; Pt -1.67 0.31 0.01; Pt 1.11 1.28 0.01; Pt 0.56 -1.61 0.00"}}, "shallow": "No minimum was found that leaves the other atoms on their sites. DFT's starts there ended 3 on the face and 1 with one of the film's atoms moved by over 1.5 Å. The lowest structure at that depth, with one of the film's atoms moved by over 1.5 Å, lies +4.74 eV from the state on the face, in rev-vdW-DF2 on the structures' mesh.", "deep": {"formation_energy_eV": {"from": "HCl less ½ H2, in the gas", "rev-vdW-DF2": 4.38, "RPBE": 4.42, "BEEF-vdW": 4.28, "r²SCAN+rVV10": 4.17, "range": "0.25 eV, 6% of their mean size", "signs": "agree"}, "energy_over_that_on_the_face_eV": {"rev-vdW-DF2": 4.98, "RPBE": 4.47, "BEEF-vdW": 4.63, "r²SCAN+rVV10": 4.83, "range": "0.51 eV, 11% of their mean size", "signs": "agree"}, "in_rev-vdW-DF2": {"depth_Å": 2.88, "height_over_the_clean_face's_outermost_atoms_Å": -2.32, "nearest_neighbours_Å": {"Pt": [2.31, 2.4, 2.4, 2.4]}, "bader_charge_e": -0.19, "largest_move_of_a_film_atom_Å": 1.42, "strain_energy_of_the_film_without_its_guests_on_the_structures_mesh_eV": 5.22, "wavenumbers_cm-1": "200 206 309", "it_and_its_neighbours_Å": "Cl 0.00 0.00 -2.32; Pt 0.00 0.00 -4.63; Pt 1.80 -0.95 -1.06; Pt -0.06 2.04 -1.06; Pt -1.73 -1.09 -1.06"}}}, "barriers": {"from the face to the deep state": "Unknown, which doesn't show that it's high. The search with the potential found no route."}, "notes_on_the_results": {"doubts": ["The deep state has one of the film's atoms 1.4 Å off its site, so its energy includes that rearrangement."]}, "run_times": ["rev-vdW-DF2 single points on a crystal at several volumes in VASP (1 atoms): 353 s on 16 vCPUs (Intel Xeon).", "RPBE single points on a crystal at several volumes in VASP (1 atoms): 21 s on 16 vCPUs (AMD EPYC).", "BEEF-vdW single points on a crystal at several volumes in VASP (1 atoms): 467 s on 16 vCPUs (AMD EPYC).", "r²SCAN+rVV10 single points on a crystal at several volumes in VASP (1 atoms): 132 s on 16 vCPUs (AMD EPYC).", "a search with the learned potential PET-MAD, 4 runs (42 to 43 atoms): 36 to 697 s each on 16 vCPUs (AMD EPYC, Intel Xeon).", "rev-vdW-DF2 relaxation of a slab in VASP, with the learned potential PET-MAD choosing the steps, 11 runs (42 to 43 atoms): 363 to 4,229 s each on 16 vCPUs (AMD EPYC, Intel Xeon).", "rev-vdW-DF2 single point on a slab in VASP, with Bader's charges by critic2, 3 runs (42 to 43 atoms): 383 to 484 s each on 16 vCPUs (AMD EPYC, Intel Xeon).", "RPBE, BEEF-vdW and r²SCAN+rVV10 single points on a slab in VASP, 3 runs (42 to 43 atoms): 1,907 to 2,593 s each on 16 vCPUs (AMD EPYC).", "rev-vdW-DF2 test for spin in VASP (42 atoms): 726 s on 16 vCPUs (Intel Xeon).", "rev-vdW-DF2 test for spin, force constants of a guest, and single point without it in VASP, 2 runs (43 atoms): 1,267 to 3,921 s each on 16 vCPUs (AMD EPYC, Intel Xeon).", "rev-vdW-DF2 relaxation of a molecule, and its single points in four functionals, in VASP, 2 runs (2 atoms): 132 to 182 s each on 16 vCPUs (AMD EPYC)."]}